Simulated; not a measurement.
{"formula": "AlN", "space_group": "P6_3mc", "property": "point defect", "of": {"defect": "Co on Al's site"}, "method": {"name": "r²SCAN supercell at one k-point, searched from several starting structures in PBEsol, corrected for its size, and set against HSE06's band edges, with the energies of the states that are stable or nearly so from a larger supercell of 156 atoms", "program": "VASP 6.6.1, with our DFT code for the band edges and the permittivity, and pydefect 0.10.1 for the correction", "known_error": "Twenty-nine levels of Ti to Cu, nearly all in tetrahedral semiconductors, were 0.2 eV from measured ones on average, but both in gaps of over 3.5 eV were 0.8 too high; formation energies were 0.5 eV off for Schottky and Frenkel pairs, nearly all in halides, and a like calculation of neutral oxygen vacancies was 0.8 eV off; those tests had no larger supercell."}, "notes": ["Charges from +2 to −4 were calculated, in a supercell of 64 atoms whose images lie 9.6 Å apart. There, at one mean-value k-point, away from Γ, VASP relaxed 34 defect structures with PBEsol, and then, with r²SCAN, the best at each charge that the defect held. A relaxation stops, often at its first step in the second functional, once it is predicted to gain under 4 meV more in the first or 8 meV in the second, and that gain is counted. One that runs out of steps may have up to 50 meV left. The size correction (after Kumagai and Oba) uses a static permittivity of 7.7 to 9.1 by axis.", "The remaining notes are on the crystal's structure and ground state.", "The gap in r²SCAN is typically 20 to 30% too narrow, by our tests."], "caution": "Some of these results are doubtful; see the notes after them.", "structure": {"cell": {"a": 3.107, "c": 4.979}, "sites": [["Al", "2b", "1/3", "2/3", 0], ["N", "2b", "1/3", "2/3", 0.3816]], "relaxed_in": "r²SCAN", "starting_structure": "a measured one from the Crystallography Open Database"}, "values": {"host_band_gap_eV": 5.6, "stable_charges": [2, 1, 0, -1, -2], "transition_levels": [{"charges": "+2/+1", "above_valence_band_eV": 0.54, "below_conduction_band_eV": 5.05}, {"charges": "+1/0", "above_valence_band_eV": 1.21, "below_conduction_band_eV": 4.39}, {"charges": "0/-1", "above_valence_band_eV": 2.51, "below_conduction_band_eV": 3.09}, {"charges": "-1/-2", "above_valence_band_eV": 5.4, "below_conduction_band_eV": 0.2}], "formation_energy_with_fermi_level_at_valence_band_top_eV": {"+2": 0.8, "+1": 1.34, "0": 2.55, "-1": 5.05, "-2": 10.45}, "formation_energy_with_fermi_level_in_mid_gap_eV": 2.25, "growth_for_these_energies": {"favours_the_defect": "most", "chemical_potentials_from_elements_at_0_K_eV": {"Co": 0.0, "Al": -2.23}, "in_equilibrium_with": ["elemental Co", "N₂ gas at 1000 K and 1 bar"]}, "unpaired_electrons": {"+2": 0, "+1": 5, "0": 4, "-1": 3, "-2": 2}, "capture_of_a_carrier": {"charge_before": 0, "captures": "electron", "zero_phonon_line_eV": 3.09, "relaxation_energy_eV": 0.6, "mean_phonon_energy_meV": 88, "huang_rhys_factor": 6.7, "classical_barrier_to_nonradiative_capture_eV": 2.62, "emission_peak_if_radiative_eV": 2.5, "emission_width_at_300_K_eV": 0.56}}, "ground_state": {"method": "r²SCAN", "program": "our DFT code", "energy_above_hull_meV_per_atom": 0, "magnetic_order": "none"}, "notes_on_the_results": {"notes": ["Aligned by the mean electrostatic potential, HSE06's valence-band top lies 0.67 eV below r²SCAN's, and its conduction-band bottom 0.02 eV above r²SCAN's, whose gap is 4.91 eV with the supercell's settings. Unless it is said below, a deep level stays put while those edges move, so its depth changes by that edge's shift.", "With r²SCAN, VASP also relaxed the states that are stable or nearly so in a larger supercell, of 156 atoms whose images lie 12.3 Å apart, and corrected them likewise. That changed their energies by −0.01 eV at +2, −0.02 eV at +1, 0.00 eV at 0, −0.01 eV at −1 and −0.04 eV at −2. The results include those changes, while the structures, the relaxation that follows a capture and any other state's energy are the first cell's. Counting from the valence-band top, the first cell alone gave (+2/+1) at 0.55 eV; (+1/0) at 1.18 eV; (0/−1) at 2.52 eV; (−1/−2) at 5.43 eV.", "At a charge of 0, with four unpaired electrons and 79% of the atoms' spin on one Co, it has 4 N at 1.95 Å, where Al had 4 N at 1.89 Å. At a charge of −1, with three unpaired electrons and 90% of the atoms' spin on one Co, it has 4 N at 2.01 Å, where Al had 4 N at 1.89 Å. At a charge of +1, with five unpaired electrons and 69% of the atoms' spin on one Co, it has 4 N at 1.89 Å, where Al had 4 N at 1.89 Å. At a charge of +2, it has 4 N at 1.80 Å, where Al had 4 N at 1.89 Å. At a charge of −2, with two unpaired electrons and 96% of the atoms' spin on one Co, it has 4 N at 2.03 to 2.12 Å, where Al had 4 N at 1.89 Å.", "At a charge of 0 the defect can capture an electron from the conduction-band bottom, which frees 3.09 eV. The atoms then move, by 0.7 amu^½ Å in mass-weighted distance, and give 0.60 eV to phonons, so the emission peaks at 2.50 eV. Of that relaxation, 0.25 eV is the correction for the cell's size, mostly for the ions' polarisation beyond it. The motion and its forces are only those within the cell. By the forces that set off that motion, the phonons' mean energy is 88 meV, and so the Huang–Rhys factor is 6.7. That makes the band 0.54 eV wide at half its height in the cold, and 0.56 eV at 300 K. The two states' parabolas cross 2.6 eV up, which is the classical barrier to capture without light. Any error in HSE06's gap passes into these energies. Stiff modes rule the phonons' mean energy, so the Huang–Rhys factor is a lower bound. This isn't the light of a transition within Co's own d or f shells, which wasn't calculated. In our tests in GaN, this method's emission peaks were 0.15 to 0.9 eV too low.", "Where Co has a partly filled d or f shell, its levels are less sure, since r²SCAN misplaces such a shell. That near the conduction-band bottom, and at so high a charge, (−1/−2) may not lie in the gap at all, given the error of the correction for the cell's size.", "With the Fermi level at the valence-band top, the formation energy is 17.08 eV at a charge of −3 and 24.07 eV at −4. By these runs those charges are never stable, and in a larger cell the defect may not keep them.", "N₂ is taken as no richer than at 1000 K and 1 bar, and all else is at 0 K. With the Fermi level less than 0.55 eV below the conduction-band bottom its energy is below zero, so it would form until it had pushed the Fermi level back.", "The level (+2/+1) lies inside r²SCAN's own valence band, and would leave the gap if it moved with that edge to HSE06's. An electron that might trap itself beside it wasn't sought. Only the nearest neighbours are listed, so longer bonds may be left out. HSE06 often makes so wide a gap too narrow, by a few tenths of an eV or, in the widest, by over 2 eV, so levels may lie further from one edge or both than is given, and one just inside the true gap may be missed. The edges' error also passes into the formation energies of charged states, and of those with a shallow or localised carrier.", "The remaining notes are on the crystal's structure and ground state.", "Only estimates put some other structures of this formula higher, so one may still be lower. They rest partly on a stored DFT result in our DFT code's r²SCAN, and partly on structures that a learned potential relaxed, and DFT didn't."]}, "run_times": {"this_property": ["Our DFT code, r²SCAN single point (4 atoms, 320 k-points): 4 s on 4 vCPUs (AMD EPYC).", "Our DFT code, HSE06 single point (4 atoms, 144 k-points): 3 s on 16 vCPUs (AMD EPYC).", "Our DFT code, r²SCAN single point with band energies (4 atoms, 600 k-points, bands at 4 k-points): 4 s on 4 vCPUs (AMD EPYC).", "Our DFT code, r²SCAN DFPT Γ-point phonons, permittivity and Born charges with their ground state (4 atoms, 320 k-points, 320-point k-mesh for the density and further k-points of its own for the field's response): 8 s on 4 vCPUs (Intel Xeon).", "pydefect, finite-size charge corrections, 46 runs: 2 to 3 s each on 4 vCPUs (Intel Xeon), summing to 93 s.", "Its runs, timed or not, include those on the perfect crystal, and any on an element, but not those behind its hull of competing phases."]}}